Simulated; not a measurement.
{"formula": "MnBi", "space_group": "P6_3/mmc", "property": "relaxed structure and formation energy", "method": {"name": "r²SCAN", "program": "dft", "known_error": "On magnetic metals in our tests, it missed measured formation enthalpies by 0.08 eV per atom and volumes by 2% on average. Its competing phases and elements may have used one too. Put on one zero, their energies agreed within 0.13 meV per atom in nine of ten, but about one magnetic run in fifty ended in another state."}, "notes": ["A learned potential took the relaxation's first steps, and DFT finished it. No distortion of lower symmetry was looked for, except any that an order of spins or orbitals brings, so the crystal may be unstable against one.", "The values with spin–orbit coupling rest on a further run, with no atom moved and the spins started along c. All the others leave it out. In our tests on four compounds of Pb, formation energies lay 0.12 eV per atom below measured enthalpies on average without the coupling, and 0.03 below with it.", "The hull is built from a list of measured and predicted phases of these elements, in the same method. Most of those were relaxed by a learned potential and then loosely by DFT, which in a few left the potential's cell as it was.", "In our tests the cohesive energies of 22 transition metals missed by 0.4 eV per atom on average, and a compound carries its elements' errors in proportion.", "Without spin–orbit coupling, which lowers free atoms of Tl, Pb, Bi and Po, the cohesive energy is too high.", "The states at the Fermi level are averaged over about 0.1 eV.", "r²SCAN can give a metal moments that are too large, or that the real one lacks, and can choose the wrong order.", "r²SCAN's large moments on Mn made several metals' volumes over 5% too large in our tests."], "structure": {"cell": {"a": 4.305, "c": 6.062}, "sites": [["Mn", "2a", 0, 0, 0], ["Bi", "2c", "1/3", "2/3", 0.25]], "relaxed_in": "r²SCAN", "before_relaxation": {"source": "a measured one from the Crystallography Open Database", "space_group": "P6_3/mmc", "cell": {"a": 4.3, "c": 6.12}, "sites": [["Mn", "2a", 0, 0, 0], ["Bi", "2c", "1/3", "2/3", 0.25]]}}, "values": {"formation_energy_eV_per_atom": -0.045, "energy_above_hull_meV_per_atom": 0, "cohesive_energy_eV_per_atom": 2.8, "band_gap_eV": 0.0, "states_at_fermi_level_per_eV_per_atom": 0.38, "unenhanced_sommerfeld_coefficient_mJ_per_K2_per_mol_of_atoms": 0.88, "density_g_per_cm3": 9.01, "volume_Å3_per_atom": 24.32, "magnetic_order": "ferromagnetic", "kind_of_order_is_decided_in_this_method": true, "net_moment_μB_per_formula_unit": 3.95, "formation_energy_with_spin_orbit_eV_per_atom": -0.016, "band_gap_with_spin_orbit_eV": 0.0, "states_at_fermi_level_with_spin_orbit_per_eV_per_atom": 0.41, "dimensions_of_bonding": 3, "is_polar": false, "nearest_neighbours_Å": {"Mn–Bi": 2.91}, "neighbours": {"Mn": "6 Bi at 2.91 Å and 2 Mn at 3.03 Å", "Bi": "6 Mn at 2.91 Å [distorted trigonal prism]"}, "shortest_distances_of_other_pairs_Å": {"Bi–Bi": 3.92}, "lowest_mixture_of_other_formulas": [{"formula": "Bi", "share_of_atoms": 0.5}, {"formula": "Mn", "share_of_atoms": 0.5}], "energy_above_that_mixture_meV_per_atom": -45}, "measured": ["Measured at an unlisted temperature: a = 4.300 Å and c = 6.120 Å (Wyckoff, Crystal Structures, volume 1, 1963; COD 9008899). The relaxed volume is 0.7% smaller.", "The measured enthalpy of formation is −0.102 eV per atom, taken here to be of the form with space group P6_3/mmc (quoted by Podloucky and Redinger, Journal of Physics: Condensed Matter, 2019).", "The measured magnetic order is ferromagnetic, at 5 K, by magnetisation measurements, on a single crystal (McGuire et al., arXiv:1411.2448, 2014).", "The measured net moment is 4.1 μB per formula unit, at 5 K, by magnetometry, on a single crystal (McGuire et al., arXiv:1411.2448, 2014).", "The measured ordered moment of its Mn atoms is 3.9 μB, at 5 K, by neutron diffraction, on a single crystal (McGuire et al., arXiv:1411.2448, 2014).", "The measured direction of the moments is in the basal plane, though along c near room temperature, at 5 K, by magnetisation measurements, on a single crystal (McGuire et al., arXiv:1411.2448, 2014).", "The measured magnetocrystalline anisotropy constant is −0.2 MJ/m³, near 0 K (quoted by Shanavas et al., Scientific Reports, 2014).", "The measured anomalous Hall conductivity is 450 S/cm, in size, the intrinsic part, with the magnetisation along a, above 90 K, by scaling of the Hall resistivity, on a single crystal (He et al., Nature Communications, 2021).", "The measured anomalous Hall conductivity is 187 S/cm, in size, the intrinsic part, with the magnetisation along c, from the anomalous Hall resistivity, on a single crystal (He et al., Nature Communications, 2021).", "A measured enthalpy of formation is usually for about 298 K, and from the elements in their standard states. It includes zero-point motion and the heat that the compound and its elements take up from 0 K, which a calculated formation energy leaves out.", "A real order can be non-collinear, or repeat over a longer distance than any of the few arrangements that are calculated.", "A measured moment includes the orbital part, which a calculation without spin–orbit coupling leaves out.", "An ordered moment that is measured by neutrons includes the orbital part, and in an antiferromagnet is lowered by zero-point fluctuations of the spins, while a calculated one is the spin within a sphere.", "Measured: band gap 0 eV (low-temperature phase, NiAs type, metallic, no gap).", "Measured: density 8.8 g/cm³ (hexagonal).", "Measured: density 9040 kg/m³ (NiAs type).", "Measured: formation enthalpy -20.1 kJ/mol (NiAs type, 298 K).", "Measured: formation enthalpy -19.7 kJ/mol.", "Measured: saturation moment per atom 1.9 μB (low-temperature phase (LTP), low temperature, approximate, magnetometer).", "Measured: saturation moment per atom 1.92 μB (NiAs type, low-temperature phase).", "Measured: saturation moment per atom 1.98 μB (0 K).", "Measured: volume 24.50 Å³/atom (diffraction)."], "notes_on_the_results": {"notes": ["The formation energy is relative to antiferromagnetic δ-Mn (lower in r²SCAN than its usual form) and rhombohedral Bi.", "Another structure of this formula, one built by analogy with a form of NiBi, in space group Cm, lies 31 meV per atom above the crystal.", "The relaxed crystal is itself among the listed phases, one from the Materials Project, and the Materials Project or the COD lists a sample in its space group."]}, "run_times": {"relaxation_and_ground_state": ["r²SCAN single point, 9 runs (spin-polarised): from 5 s (4 atoms, 108 k-points) to 22 s (8 atoms, 605 k-points) on 4 vCPUs (AMD EPYC), summing to 93 s.", "r²SCAN single point, 5 runs (spin-polarised): from 6 s (8 atoms, 350 k-points, light settings) to 17 s (16 atoms, 252 k-points, light settings) on 16 vCPUs (AMD EPYC), summing to 55 s.", "r²SCAN relaxation, 2 runs (4 atoms, spin-polarised): 10 s (486 k-points, 4 steps) and 13 s (567 k-points, 8 steps) on 4 vCPUs (AMD EPYC).", "r²SCAN relaxation, 3 runs (spin-polarised): from 8 s (4 atoms, 2,816 k-points, 5 steps) to 10 s (8 atoms, 243 k-points, 6 steps) on 16 vCPUs (AMD EPYC), summing to 28 s.", "r²SCAN single point with band energies (4 atoms, 2,816 k-points, bands at 182 k-points, spin-polarised): 10 s on 16 vCPUs (AMD EPYC).", "r²SCAN single point with density of states (4 atoms, 1,960 k-points, spin-polarised): 22 s on 4 vCPUs (AMD EPYC).", "r²SCAN+SOC single point with density of states (4 atoms, 1,960 k-points): 50 s on 16 vCPUs (AMD EPYC).", "Together these used 47 vCPU-minutes."]}}